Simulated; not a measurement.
{"fragment": "SiH2Cl", "formula": "SiH2Cl", "face": "Mo(110)", "about": "Part of a network of reactions for the thermal atomic layer deposition of Mo on itself. The slab was cut from the crystal at rev-vdW-DF2's lattice (a = 3.149 Å), and is 6.7 Å thick, with its lowest 50% of atoms held. In rev-vdW-DF2's tests of this slab with Cl, CO and an adatom, a finer k-mesh than the energies' moved an energy of adsorption by up to 0.03 eV (1.5%), a wider cell (where the site was the same) by 0.02 eV (0.8%), and more held layers by 0.02 eV (0.9%), where the percentages are of those energies' mean size. ", "method": "Plane-wave PAW DFT. rev-vdW-DF2 made the structures and vibrations, from starts that learned potentials proposed, and r²SCAN+rVV10, optB88-vdW and RPBE are single points on those structures. optB88-vdW is close kin to rev-vdW-DF2, so their agreement shows little, and RPBE has no dispersion, so it binds large fragments too weakly. A star marks what is adsorbed. Each fragment is alone in its cell on a clean face, where a film that grows is crowded and rough. Energies are electronic, with no zero-point energy unless they say so. The slab is Mo64, with its lowest 32 atoms held, in a cell of 1.12 nm² by 25 Å, with a dipole correction. Its k-mesh is 2×2 shifted for structures and 3×3 for energies, which are extrapolated from a Gaussian smearing of 0.2 eV. Each energy had a search for lower electronic states. rev-vdW-DF2's also tested for a magnet, and the other methods have spin only where it found one. Free molecules and solids were relaxed in rev-vdW-DF2 too, in cells and meshes of their own, and each method has one cutoff for them and the slab. Atoms count as bonded within 1.22 times the sum of their covalent radii plus 0.1 Å, and hollows of different stacking aren't told apart. Wavenumbers are with the slab held still, so by the reduced mass the stretch of a bond to one of its atoms is too low, by up to about half where that atom is much the lighter.", "search": "The learned potential PET-MAD relaxed 40 starts, which were made by docking it at random sites. It then tried 16 changes to the lowest. Another learned potential relaxed 96 more starts. DFT relaxed 3 of the proposed structures.", "known_errors": ["Against 9 binding energies of H, O and small molecules on Ru, Rh and Ir, derived from measurements, the mean absolute error was 0.33 eV (29% of the mean size) in rev-vdW-DF2, 0.49 (43%) in r²SCAN+rVV10, 0.33 (29%) in optB88-vdW and 0.29 (25%) in RPBE. In rev-vdW-DF2, all of them were too strong. RPBE's error is mostly that of NH₃ and two alkanes, which it binds too weakly or not at all. In rev-vdW-DF2, 7 differences between them of over 0.2 eV (0.61 on average) were 25% off, and 100% had the right sign. So rev-vdW-DF2 missed our pass mark (0.2 eV and 25%, with differences under 50% off and 85% right in sign). Trends between faces are barely tested. No measured case had a halogen, a precursor or a large ligand, or was on Mo or a compound.", "A random 75 early fragments were searched again, about three times as hard and from another seed. In rev-vdW-DF2 that found a state over 0.1 eV lower (3% of a mean formation energy) in 6 of them, by at most 0.8 eV. The larger ones among them had had about 50 to 65 starts on PET-MAD, where later ones have 112."], "first_starts_that_became_something_else_on_PET-MAD": {"SiH2* + Cl*": 14, "Cl* + 2 H* + Si*": 7, "SiH* + Cl* + H*": 6, "SiCl* + 2 H*": 3, "others": 1}, "formation_energy_eV": {"reaction": "SiH4(g) + HCl(g) → SiH2Cl* + 1.5 H2(g)", "rev-vdW-DF2": -2.97, "r²SCAN+rVV10": -3.25, "optB88-vdW": -2.84, "RPBE": -2.33, "range": "0.92 eV, 32% of their mean size (0.41 eV without RPBE)", "signs": "agree"}, "in_rev-vdW-DF2": {"bonded": "Si to 3 Mo; H to 1 Mo (×2)", "bonds_to_the_slab_Å": {"Si1–Mo(s)": [2.5, 2.5, 2.59], "H2–Mo(s)": [1.86], "H3–Mo(s)": [1.86]}, "own_bonds_Å": {"Si1–H2": 1.74, "Si1–H3": 1.74, "Si1–Cl4": 2.07}, "bader_charge_e": -0.6, "bader_charges_e": {"Si1": 1.16, "H2": -0.52, "H3": -0.52, "Cl4": -0.73}, "work_function_eV": {"clean": 4.84, "with_it": 4.98}, "d_band_centre_of_the_bonded_atoms_when_clean_eV": -0.21, "largest_move_of_a_slab_atom_Å": 0.1, "wavenumbers_cm-1": "42 63 154 217 233 278 312 559 880 890 1453 1477", "poses_and_their_eV_above_it_on_the_structures_mesh": [["Si to 3 Mo; H to 1 Mo (×2)", 0.0], ["Si to 3 Mo; H to 1 Mo (×2)", 0.03]], "structure_Å": "Si1 0.00 0.00 1.90; H2 -0.12 1.73 1.77; H3 -1.67 -0.46 1.77; Cl4 0.06 -0.04 3.97; Mo(s) 1.49 -1.06 0.07; Mo(s) 0.55 1.57 0.04; Mo(s) -1.30 -1.04 0.04"}, "doubts": ["Some of these results are doubtful; see the notes after them."], "notes_on_the_results": {"doubts": ["In DFT 1 of its 3 starts didn't stay whole, and the lowest of those became SiCl* + 2 H*, so this minimum may be a high and short-lived one, whose energy is no guide to how strongly the face binds it."]}, "run_times": ["a search for a fragment's poses with the learned potential PET-MAD (68 atoms): 88 s on 16 vCPUs (AMD EPYC).", "relaxations with a learned potential, and not DFT (68 atoms): 12 s on one shared H100.", "rev-vdW-DF2 relaxation of a slab, 4 runs (64 to 68 atoms): 29 to 91 s each on 16 vCPUs (AMD EPYC).", "rev-vdW-DF2 single point on a slab, with a search for lower electronic states, 3 runs (64 to 68 atoms): 20 to 281 s each on 16 vCPUs (AMD EPYC).", "r²SCAN+rVV10 single point on a slab, with a search for lower electronic states, 2 runs (64 to 68 atoms): 131 to 166 s each on 16 vCPUs (AMD EPYC).", "optB88-vdW single point on a slab, with a search for lower electronic states, 2 runs (64 to 68 atoms): 41 to 61 s each on 16 vCPUs (AMD EPYC).", "RPBE single point on a slab, with a search for lower electronic states, 2 runs (64 to 68 atoms): 33 to 45 s each on 16 vCPUs (AMD EPYC).", "rev-vdW-DF2 force constants of an adsorbate by finite differences in the DFT code (68 atoms): 343 s on 16 vCPUs (AMD EPYC)."]}